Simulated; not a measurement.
{"formula": "CsCuPaTe4", "space_group": "P2_1/m", "property": "orbital make-up of the electronic states", "method": {"name": "r²SCAN+rVV10, with Löwdin's projections of the states", "program": "our DFT code", "known_error": "In our tests on 61 crystals, our DFT code and VASP agreed within 0.05 eV on a centre and 1 point on a share nine times in ten, but another choice of orbitals often changes a share by 10 to 60% of itself, and typically moves a centre by 0.1 eV, or by 0.3 for an early metal's d and 0.7 for a metal's p."}, "notes": ["Our DFT code projects the states on free atoms' orbitals, made orthogonal by Löwdin's method, and our own script averages over energy, so counts and shares are approximate.", "A shell's centre is the mean energy of the middle 80% of its filled states, over all its element's atoms, and its marks are the means around their 10% and 90% points. Its count includes its share of the bonds, so a formally empty shell has one too.", "Energies are from the Fermi level, and states are counted down to −12 eV, or −17 for Cs 5p, Pa 6d, Te 5s and Te 5p. A shell may have gaps between its marks, so its centre is a mean and needn't be a level. Weight in a distant band can pull a mark far out, and the centre too.", "In reality the 5f states of Pa are much changed by spin–orbit coupling and by correlation, which are left out, so their figures are only a rough guide.", "Densities of states are of both spins, and are converged to about 5%, except beside narrow peaks and in dips. Those at the Fermi level are averaged over about 0.1 eV, so beside a steep edge they take in its tail.", "The empty d shell of Cs isn't projected on, though those of Ca, Sr and Ba are. So the other atoms' figures take in part of that weight, and can read up to about a fifth higher than they would beside one of those three.", "The rest of the states lies in shells that aren't named, such as most elements' outer s, or in no orbital, as between the atoms. Most metals' empty p shells aren't projected on, so their neighbours' counts and shares take in part of that weight.", "The d shell of Pa is wide enough to take in part of the neighbours' states, so its weight in the filled states and at the Fermi level can be too high.", "These states are calculated without spin–orbit coupling, which would split Cs 5p and Te 5p.", "The remaining notes are on the crystal's structure and ground state.", "Few compounds of Pa have been made, so a missing competing phase is likelier than usual.", "DFT can miss strong correlation in the 5f bands of protactinium, so the real states at the Fermi level may be quite different."], "values": {"filled_shells": {"Cs 5p": {"electrons_per_atom": 6.0, "centre_eV": -9.16, "lower_mark_eV": -9.4, "upper_mark_eV": -8.9}, "Cu 3d": {"electrons_per_atom": 9.7, "centre_eV": -2.95, "lower_mark_eV": -3.9, "upper_mark_eV": -1.6}, "Pa 6d": {"electrons_per_atom": 2.9, "centre_eV": null, "lower_mark_eV": null, "upper_mark_eV": -1.5}, "Pa 5f": {"electrons_per_atom": 1.8, "centre_eV": -1.53, "lower_mark_eV": -3.5, "upper_mark_eV": -0.5}, "Te 5s": {"electrons_per_atom": 1.7, "centre_eV": -11.27, "lower_mark_eV": -12.4, "upper_mark_eV": -8.1}, "Te 5p": {"electrons_per_atom": 4.4, "centre_eV": -2.79, "lower_mark_eV": -4.9, "upper_mark_eV": -1.1}}, "states_at_the_fermi_level_per_eV_per_atom": 0.17, "mean_states_per_eV_per_atom_in_ranges_from_the_fermi_level": {"−1.5 to 0 eV": 0.58, "−0.3 to 0 eV": 0.13, "0 to 0.3 eV": 0.43, "0 to 1.5 eV": 1.36}, "shares_at_the_fermi_level_percent": {"Pa 5f": 62, "Te 5p": 28, "Pa 6d": 4, "Cu 3d": 3, "Te 5s": 1, "the rest": 2}, "states_at_the_fermi_level_per_eV_per_atom_of_its_element": {"Cu 3d": 0.04, "Pa 6d": 0.041, "Pa 5f": 0.72, "Te 5s": 0.004, "Te 5p": 0.081}}, "structure": {"cell": {"a": 7.399, "b": 6.329, "c": 10.371, "beta": 108.27}, "sites": [["Cs", "2e", 0.2031, 0.25, 0.0443], ["Cu", "2e", 0.7257, 0.25, 0.6611], ["Pa", "2e", 0.2736, 0.25, 0.5587], ["Te", "2e", 0.5515, 0.25, 0.8351], ["Te", "2e", 0.5661, 0.25, 0.4069], ["Te", "4f", 0.0132, 0.5058, 0.6924]], "relaxed_in": "r²SCAN+rVV10", "starting_structure": "a calculated one from the Alexandria database"}, "ground_state": {"method": "r²SCAN+rVV10", "program": "our DFT code", "energy_above_hull_meV_per_atom": 11, "magnetic_order": "none"}, "notes_on_the_results": {"notes": ["Part of Pa 6d lies far down, among the s bands, which pull its lower mark down to −11.2 eV, and can pull its centre too, which comes out at −3.99 eV, so neither is given as a value.", "Within 1.5 eV of the Fermi level the density of states, per eV and atom and averaged over about 0.1 eV, is highest (3.26) at +0.50 eV. It stays above half of that from +0.33 to +0.97 eV. Within 1.5 eV of the Fermi level it is lowest (0.11) at −0.30 eV.", "The remaining notes are on the crystal's structure and ground state.", "Spin–orbit coupling takes the ground state's density of states at the Fermi level from 0.17 to 0.25 per eV per atom."]}, "run_times": {"this_property": ["Our DFT code, r²SCAN+rVV10 single point with density of states (14 atoms, 120 k-points, 770-point k-mesh for the density of states): 3.6 min on 16 vCPUs (Intel Xeon)."]}}